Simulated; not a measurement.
{"formula": "Ag6InGa8", "space_group": "R-3", "property": "orbital make-up of the electronic states", "method": {"name": "r²SCAN, with Löwdin's projections of the states", "program": "our DFT code", "known_error": "In our tests on 61 crystals, our DFT code and VASP agreed within 0.05 eV on a centre and 1 point on a share nine times in ten, but another choice of orbitals often changes a share by 10 to 60% of itself, and typically moves a centre by 0.1 eV, or by 0.3 for an early metal's d and 0.7 for a metal's p."}, "notes": ["Our DFT code projects the states on free atoms' orbitals, made orthogonal by Löwdin's method, and our own script averages over energy, so counts and shares are approximate.", "A shell's centre is the mean energy of the middle 80% of its filled states, over all its element's atoms, and its marks are the means around their 10% and 90% points. Its count includes its share of the bonds, so a formally empty shell has one too.", "Energies are from the Fermi level, and states are counted down to −12 eV, or −17 for In 5s, In 5p, Ga 4s and Ga 4p. A shell may have gaps between its marks, so its centre is a mean and needn't be a level. Weight in a distant band can pull a mark far out, and the centre too.", "Densities of states are of both spins, and are converged to about 5%, except beside narrow peaks and in dips. Those at the Fermi level are averaged over about 0.1 eV, so beside a steep edge they take in its tail.", "The rest of the states lies in shells that aren't named, such as most elements' outer s, or in no orbital, as between the atoms. Most metals' empty p shells aren't projected on, so their neighbours' counts and shares take in part of that weight.", "These states are calculated without spin–orbit coupling, which would split In 5p."], "values": {"filled_shells": {"Ag 4d": {"electrons_per_atom": 9.8, "centre_eV": -5.26, "lower_mark_eV": -6.4, "upper_mark_eV": -4.1}, "In 5s": {"electrons_per_atom": 1.4, "centre_eV": -5.02, "lower_mark_eV": -7.7, "upper_mark_eV": -1.3}, "In 5p": {"electrons_per_atom": 1.8, "centre_eV": -3.45, "lower_mark_eV": -7.9, "upper_mark_eV": -0.5}, "Ga 4s": {"electrons_per_atom": 1.2, "centre_eV": -6.28, "lower_mark_eV": -10.2, "upper_mark_eV": -1.4}, "Ga 4p": {"electrons_per_atom": 2.2, "centre_eV": -4.0, "lower_mark_eV": -8.5, "upper_mark_eV": -0.7}}, "states_at_the_fermi_level_per_eV_per_atom": 0.28, "mean_states_per_eV_per_atom_in_ranges_from_the_fermi_level": {"−1.5 to 0 eV": 0.3, "−0.3 to 0 eV": 0.29, "0 to 0.3 eV": 0.31, "0 to 1.5 eV": 0.32}, "shares_at_the_fermi_level_percent": {"Ga 4p": 53, "Ga 4s": 16, "In 5p": 7, "Ag 4d": 7, "In 5s": 2, "the rest": 14}, "states_at_the_fermi_level_per_eV_per_atom_of_its_element": {"Ag 4d": 0.047, "In 5s": 0.082, "In 5p": 0.31, "Ga 4s": 0.085, "Ga 4p": 0.28}}, "structure": {"cell": {"a": 7.687, "c": 16.113}, "sites": [["Ag", "18f", 0.0431, 0.2392, 0.6418], ["In", "3a", 0, 0, 0], ["Ga", "6c", 0, 0, 0.2243], ["Ga", "18f", 0.0032, 0.6632, 0.1918]], "relaxed_in": "r²SCAN", "starting_structure": "a calculated one from the Alexandria database"}, "ground_state": {"method": "r²SCAN", "program": "our DFT code", "energy_above_hull_meV_per_atom": 66, "magnetic_order": "none"}, "notes_on_the_results": {"notes": ["Within 1.5 eV of the Fermi level the density of states, per eV and atom and averaged over about 0.1 eV, is highest (0.37) at +0.90 eV. Within 1.5 eV of the Fermi level it is lowest (0.27) at −1.00 eV."]}, "run_times": {"this_property": ["Our DFT code, r²SCAN single point with density of states (15 atoms, 6×6×6 k-mesh, 11×11×11 k-mesh for the density of states): 44 s on 16 vCPUs (AMD EPYC)."]}}